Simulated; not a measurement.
{"formula": "SrCaLaSbO6", "space_group": "P-1", "property": "Mössbauer parameters", "of": {"nucleus": "121Sb"}, "method": {"name": "r²SCAN", "program": "dft", "known_error": "In our tests its isomer shifts missed 16 measured ones by 0.5 mm/s on average, and its quadrupole couplings missed 83 measured ones of various elements, three of them Sb's, by 10% in the median."}, "notes": ["The parameters are for atoms at rest. Velocities are for the γ ray of 37.13 keV. The coupling is eQVzz, for the ground level's tabulated quadrupole moment Q of −543 mb (Stone, IAEA, INDC(NDS)-0833, 2021). A site's number counts its element's sites in the structure's order.", "The isomer shift is against InSb, from the density at the nucleus by a straight line that is fitted to the measured shifts of 16 sites. In our tests that line put InSb itself at +0.47 mm/s, and not at zero. How well it ranks similar crystals hasn't been tested.", "Spin–orbit coupling is left out, which can move the gradients at and beside Sb. In our tests it moved some heavy elements' by next to nothing, and Bi's in Bi₂Se₃ by over half.", "Where the asymmetry is near 1, the signs and Vzz's axis say little.", "The remaining notes are on the crystal's structure and ground state.", "The gap in r²SCAN is typically 20 to 30% too narrow, by our tests."], "caution": "The crystal's structure or ground state is in some doubt; see the notes after the results.", "structure": {"cell": {"a": 5.789, "b": 6.016, "c": 8.366, "alpha": 90.12, "beta": 89.65, "gamma": 89.99}, "sites": [["Sr", "2i", 0.0116, 0.5503, 0.2461], ["Ca", "2i", 0.4845, 0.0462, 0.2543], ["La", "1a", 0, 0, 0], ["La", "1h", 0.5, 0.5, 0.5], ["Sb", "1b", 0, 0, 0.5], ["Sb", "1e", 0.5, 0.5, 0], ["O", "2i", 0.1224, 0.0399, 0.7233], ["O", "2i", 0.1756, 0.2714, 0.4357], ["O", "2i", 0.2151, 0.3245, 0.0387], ["O", "2i", 0.2772, 0.82, 0.4403], ["O", "2i", 0.3333, 0.7796, 0.0706], ["O", "2i", 0.4049, 0.5667, 0.7753]], "relaxed_in": "r²SCAN", "starting_structure": "a calculated one from the Materials Project"}, "values": {"sites": {"Sb1": {"isomer_shift_mm_per_s": 8.04, "quadrupole_coupling_mm_per_s": -0.93, "Vzz_1e21_V_per_m2": 2.13, "asymmetry": 0.58, "Vzz_axis": "at 73° to its shortest bond (to O)"}, "Sb2": {"isomer_shift_mm_per_s": 8.05, "quadrupole_coupling_mm_per_s": 1.28, "Vzz_1e21_V_per_m2": -2.92, "asymmetry": 0.87, "Vzz_axis": "at 17° to its shortest bond (to O)"}}, "mean_isomer_shift_mm_per_s": 8.05}, "ground_state": {"method": "r²SCAN", "program": "dft", "energy_above_hull_meV_per_atom": 51, "magnetic_order": "none"}, "notes_on_the_results": {"notes": ["By Löwdin's projections, Sb1's valence shell holds 0.97 s and 1.80 p electrons, of which the p orbital along the axis of Vzz holds 0.60 electrons, and the two across it 0.60 each on average; Sb2's valence shell holds 0.97 s and 1.79 p electrons, of which the p orbital along the axis of Vzz holds 0.60 electrons, and the two across it 0.60 each on average. These counts move charge from anions to cations, so they compare only between sites with like neighbours, and to about 0.03 electron. In our tests an imbalance of under 0.2 electron followed the gradient poorly. In a few test crystals an s electron was worth about −19 mm/s of shift, and a p electron +1.", "The remaining notes are on the crystal's structure and ground state.", "Learned potentials relaxed some other structures of this formula and put them higher, and DFT didn't calculate them, so one may still be lower."]}, "run_times": {"this_property": ["r²SCAN single point with electric field gradients (20 atoms, 140 k-points): 13 s on 16 vCPUs (AMD EPYC).", "r²SCAN single point (20 atoms, 140 k-points): 22 s on 16 vCPUs (AMD EPYC).", "Together these used 9.3 vCPU-minutes."]}}